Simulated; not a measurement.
{"formula": "ZnS", "space_group": "P3m1", "property": "band gap under pressure", "method": {"name": "r²SCAN, from cells of slightly less and more volume with the shape and atoms relaxed, at 0 K", "program": "dft", "known_error": "In our tests of r²SCAN on nine mostly stiff crystals without moments, the gap's dE/d ln V was on average 1.0 eV from the measured one and its dE/dP 7 meV per GPa, though a soft crystal's error per GPa can be many times that."}, "notes": ["The remaining notes are on the crystal's structure and ground state.", "The gap in r²SCAN is typically 20 to 30% too narrow, by our tests."], "structure": {"cell": {"a": 3.811, "c": 74.723}, "sites": [["Zn", "1a", 0, 0, 0], ["Zn", "1a", 0, 0, 0.0834], ["Zn", "1a", 0, 0, 0.2083], ["Zn", "1a", 0, 0, 0.2918], ["Zn", "1a", 0, 0, 0.4167], ["Zn", "1a", 0, 0, 0.5001], ["Zn", "1a", 0, 0, 0.6251], ["Zn", "1a", 0, 0, 0.75], ["Zn", "1a", 0, 0, 0.875], ["Zn", "1b", "1/3", "2/3", 0.0417], ["Zn", "1b", "1/3", "2/3", 0.1667], ["Zn", "1b", "1/3", "2/3", 0.3334], ["Zn", "1b", "1/3", "2/3", 0.4584], ["Zn", "1b", "1/3", "2/3", 0.5834], ["Zn", "1b", "1/3", "2/3", 0.7083], ["Zn", "1b", "1/3", "2/3", 0.7918], ["Zn", "1b", "1/3", "2/3", 0.9167], ["Zn", "1c", "2/3", "1/3", 0.1251], ["Zn", "1c", "2/3", "1/3", 0.25], ["Zn", "1c", "2/3", "1/3", 0.375], ["Zn", "1c", "2/3", "1/3", 0.5418], ["Zn", "1c", "2/3", "1/3", 0.6667], ["Zn", "1c", "2/3", "1/3", 0.8334], ["Zn", "1c", "2/3", "1/3", 0.9584], ["S", "1a", 0, 0, 0.0312], ["S", "1a", 0, 0, 0.1146], ["S", "1a", 0, 0, 0.2396], ["S", "1a", 0, 0, 0.323], ["S", "1a", 0, 0, 0.4479], ["S", "1a", 0, 0, 0.5313], ["S", "1a", 0, 0, 0.6563], ["S", "1a", 0, 0, 0.7813], ["S", "1a", 0, 0, 0.9063], ["S", "1b", "1/3", "2/3", 0.073], ["S", "1b", "1/3", "2/3", 0.1979], ["S", "1b", "1/3", "2/3", 0.3646], ["S", "1b", "1/3", "2/3", 0.4897], ["S", "1b", "1/3", "2/3", 0.6146], ["S", "1b", "1/3", "2/3", 0.7396], ["S", "1b", "1/3", "2/3", 0.823], ["S", "1b", "1/3", "2/3", 0.9479], ["S", "1c", "2/3", "1/3", 0.1563], ["S", "1c", "2/3", "1/3", 0.2813], ["S", "1c", "2/3", "1/3", 0.4063], ["S", "1c", "2/3", "1/3", 0.573], ["S", "1c", "2/3", "1/3", 0.6979], ["S", "1c", "2/3", "1/3", 0.8646], ["S", "1c", "2/3", "1/3", 0.9896]], "relaxed_in": "r²SCAN", "starting_structure": "a calculated one from the Materials Project"}, "values": {"gap_slope_with_pressure_meV_per_GPa": 58.7, "gap_slope_with_log_volume_eV": -4.61, "least_direct_gap_slope_with_log_volume_eV": -4.61, "hydrostatic_bulk_modulus_GPa": 78.5}, "measured": ["Measured on ZnS (cubic, F-43m): bulk modulus 76.5 GPa (single crystal, 293 K, from single-crystal elastic constants).", "Measured on ZnS (F-43m): bulk modulus 77.1 GPa.", "Measured on ZnS (phase not stated): bulk modulus 77.1 GPa.", "Measured on ZnS (phase not stated): pressure slope of the gap 64 meV/GPa.", "Measured on ZnS (zinc-blende, F-43m): pressure slope of the gap 67.2 meV/GPa (298 K, direct gap, linear coefficient of quadratic fit, optical absorption).", "Measured on ZnS (phase not stated): pressure slope of the gap 58 meV/GPa."], "ground_state": {"method": "r²SCAN", "program": "dft", "energy_above_hull_meV_per_atom": 0, "band_gap_eV": 2.71, "magnetic_order": "none"}, "notes_on_the_results": {"notes": ["With 2% less and more volume (steps of 0.02 in ln V), and the shape and atoms relaxed, the pressure changes by +1.64 and −1.50 GPa, which is a bulk modulus of 78.5 GPa. Each 1% of volume changes a by 0.34% and c by 0.33%.", "The r²SCAN gap changes by +93 meV when squeezed and by −92 meV when stretched, so dE/d ln V is −4.61 eV and dE/dP is 58.7 meV per GPa.", "The gap stays direct, so the least direct gap has nearly the same slope."]}, "run_times": {"this_property": ["r²SCAN relaxation in a fixed cell, 5 runs (48 atoms, 100 k-points): from 67 s (1 step) to 2.5 min (4 steps) on 16 vCPUs (Intel Xeon), summing to 7.8 min.", "r²SCAN single point with band energies, 3 runs (48 atoms, 36 k-points, bands at 19 k-points): 28 to 37 s each on 16 vCPUs (Intel Xeon), summing to 1.7 min.", "Together these used 2.5 vCPU-hours."]}}